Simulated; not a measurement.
{"formula": "Hf4Fe2Sn5", "space_group": "P2/m", "property": "band gap", "method": {"name": "HSE06, without phonons or spin–orbit coupling", "program": "dft", "known_error": "In our tests HSE06 closed several narrow gaps, of up to 0.3 eV, and an optical one of 0.75 eV. A zero can also be false where the real crystal has a lower symmetry."}, "notes": ["The remaining notes are on the crystal's structure and ground state.", "r²SCAN puts the magnetic metals Cr, Fe and Co too low in energy beside many of their compounds, so one that has been made can seem unstable, most of all where that element is among its competing phases.", "r²SCAN can give a metal moments that are too large, or that the real one lacks, and can choose the wrong order."], "caution": "The crystal's structure or ground state is in some doubt; see the notes after the results.", "structure": {"cell": {"a": 7.421, "b": 3.284, "c": 9.171, "beta": 92.77}, "sites": [["Hf", "2m", 0.3028, 0, 0.1504], ["Hf", "2m", 0.2983, 0, 0.5641], ["Fe", "2n", 0.4187, 0.5, 0.3617], ["Sn", "1b", 0, 0.5, 0], ["Sn", "2n", 0.0465, 0.5, 0.3368], ["Sn", "2n", 0.3569, 0.5, 0.8563]], "relaxed_in": "r²SCAN", "starting_structure": "a calculated one from the Alexandria database"}, "values": {"band_gap_eV": 0.0}, "ground_state": {"method": "r²SCAN", "program": "dft", "energy_above_hull_meV_per_atom": 103, "band_gap_eV": 0.0, "band_gap_with_spin_orbit_eV": 0.0, "magnetic_order": "antiferromagnetic"}, "notes_on_the_results": {"notes": ["The remaining notes are on the crystal's structure and ground state.", "Against the structure on which the magnetic orders were first compared, the lowest one's relaxation strains the crystal by up to 1.0% and shifts atoms by up to 0.05 Å."]}, "run_times": {"this_property": ["HSE06 single point with band energies (11 atoms, 72 k-points, bands at 13 k-points, spin-polarised): 2.4 min on 16 vCPUs (AMD EPYC).", "HSE06 single point (11 atoms, 72 k-points, spin-polarised): 95 s on 16 vCPUs (AMD EPYC).", "Together these used 64 vCPU-minutes."]}}